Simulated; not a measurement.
{"formula": "Co3N", "space_group": "P6_322", "property": "electric field gradients and quadrupole couplings", "method": {"name": "r²SCAN", "program": "dft", "known_error": "In our tests on 74 crystals, none a known magnet or with a U, 83 quadrupole couplings lay typically 10% from the measured ones, but small ones can be far off, and in four salts with nearly degenerate d orbitals Fe's Mössbauer splittings were mostly 1.6 to 3 times too large."}, "notes": ["The gradients are for atoms at rest. Vzz is the tensor's principal value of largest size. A coupling is the size of eQVzz/h, for the isotope's tabulated quadrupole moment Q (Stone, IAEA, INDC(NDS)-0833, 2021).", "The remaining notes are on the crystal's structure and ground state.", "r²SCAN can give a metal moments that are too large, or that the real one lacks, and can choose the wrong order.", "r²SCAN puts the magnetic metals Cr, Fe and Co too low in energy beside many of their compounds, so this crystal's energy above the hull may be too high."], "caution": "Some of these results are doubtful; see the notes after them.", "structure": {"cell": {"a": 4.538, "c": 4.339}, "sites": [["Co", "6g", 0.3263, 0, 0], ["N", "2c", "1/3", "2/3", 0.25]], "relaxed_in": "r²SCAN", "starting_structure": "a calculated one from the Materials Cloud three-dimensional crystals database, as copied in the data set Massive Atomic Diversity"}, "values": {"sites": {"Co": {"Vzz_1e21_V_per_m2": -2.74, "asymmetry": 0.09, "Vzz_axis": "at 42° to its shortest bond (to N)", "isotope": "59Co", "quadrupole_coupling_size_MHz": 27.9, "highest_NQR_line_MHz": 5.97}, "N": {"Vzz_1e21_V_per_m2": -0.42, "asymmetry": 0.0, "isotope": "14N", "quadrupole_coupling_size_MHz": 0.208, "highest_NQR_line_MHz": 0.156}}}, "ground_state": {"method": "r²SCAN", "program": "dft", "energy_above_hull_meV_per_atom": 174, "magnetic_order": "antiferromagnetic"}, "notes_on_the_results": {"notes": ["By Löwdin's projections, Co's d orbitals hold 7.76 electrons, and dxy + dx²−y² − (dxz + dyz)/2 − dz² is −0.09, with z along the axis of Vzz. These counts move charge from anions to cations, so they compare only between sites with like neighbours, and to about 0.03 electron. A positive imbalance makes Vzz more positive, but uneven p orbitals, which aren't counted, often outweigh it.", "At N, a coarser mesh of k-points may change the gradient by up to a quarter, or by 0.04 × 10²¹ V/m² where it is small.", "The gradients are those of the magnetic state, whose order, uneven filling of the orbitals or slight distortion can give a site a gradient or an asymmetry that the structure's symmetry forbids. Where it makes a site's atoms differ, the largest is given. Vzz runs from −0.42 to +0.19 at N. An NQR line leaves out the hyperfine field of that order, which would split it.", "The remaining notes are on the crystal's structure and ground state.", "In its magnetic order, a distortion shifts atoms by up to 0.03 Å, which is averaged out in the structure that is given."]}, "run_times": {"this_property": ["r²SCAN single point with electric field gradients, 2 runs (16 atoms, spin-polarised): 39 s (600 k-points) and 53 s (1,568 k-points) on 16 vCPUs.", "r²SCAN single point (16 atoms, 600 k-points, spin-polarised): 54 s on 16 vCPUs (Intel Xeon).", "Together these used 39 vCPU-minutes."]}}